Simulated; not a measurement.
{"formula": "Ti2GeC", "space_group": "P6_3/mmc", "property": "relaxed structure and ground state", "method": {"name": "r²SCAN+rVV10", "program": "dft", "in_general": "The crystal is relaxed with density functional theory in a plane-wave PAW code, using r²SCAN+rVV10, with spin. That is r²SCAN, a meta-GGA functional, with the nonlocal rVV10 term for dispersion forces. DFT starts from a learned potential's guess (PET-MAD or PET-OMat) where that lies near the starting structure, and from the starting structure too where the guess goes far. A few collinear magnetic orders are tried wherever a moment survives, and the relaxation keeps the starting symmetry unless such an order lowers it. All this is at 0 K, for perfectly ordered crystals, without zero-point energy, spin–orbit coupling or a Hubbard U."}, "structure": {"cell": {"a": 3.077, "c": 12.884}, "sites": [["Ti", "4f", "1/3", "2/3", 0.5895], ["Ge", "2c", "1/3", "2/3", 0.25], ["C", "2a", 0, 0, 0]], "relaxed_in": "r²SCAN+rVV10", "starting_structure": "a calculated one from the Materials Project", "before_relaxation": {"space_group": "P6_3/mmc", "cell": {"a": 3.087, "c": 12.916}, "sites": [["Ti", "4f", "1/3", "2/3", 0.5893], ["Ge", "2c", "1/3", "2/3", 0.25], ["C", "2a", 0, 0, 0]]}}, "values": {"volume_Å3_per_atom": 13.2, "density_g_per_cm3": 5.67, "formation_energy_eV_per_atom": -0.917, "cohesive_energy_eV_per_atom": 6.32, "band_gap_eV": 0.0, "magnetic_order": "none"}, "notes_on_the_results": {"notes": ["Relaxed Ti₂GeC: space group P6_3/mmc, 8 atoms in the primitive cell, 13.20 Å³ per atom, 5.67 g/cm³", "Neighbours: Ti has 3 C at 2.12 Å, 3 Ge at 2.73 Å and 9 Ti (3 at 2.91 and 6 at 3.08 Å). Ge has 6 Ti at 2.73 Å and 6 Ge at 3.08 Å [anticuboctahedron]. C has 6 Ti at 2.12 Å [CTi₆ octahedron, angles 87 to 93°].", "Formation energy: −0.917 eV per atom, from ω-Ti (space group P6/mmm, lower in r²SCAN+rVV10 than its usual form), Ge (space group Fd-3m) and graphite (space group P6_3/mmc).", "Magnetism: no moments. No lower state came from starting with parallel spins.", "Band gap (r²SCAN+rVV10): none, so it is a metal. The density of states at the Fermi level, averaged over about 0.1 eV, is 0.39 per eV per atom."]}, "run_times": {"this_calculation": ["r²SCAN+rVV10 single point, 5 runs (8 atoms): from 6 s (432 k-points, light settings) to 11 s (1,024 k-points) on 4 vCPUs (AMD EPYC), summing to 46 s.", "r²SCAN+rVV10 relaxation, 2 runs (8 atoms): 4 s (432 k-points, 6 steps) and 6 s (1,024 k-points, 4 steps) on 16 vCPUs (AMD EPYC).", "r²SCAN+rVV10 single point with band energies (8 atoms, 507 k-points, bands at 164 k-points): 7 s on 16 vCPUs (AMD EPYC).", "Together these used 7.6 vCPU-minutes."]}}